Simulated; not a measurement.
{"formula": "AgFe2F8", "space_group": "C2/m", "property": "magnetic ordering temperature, exchange couplings and magnons", "method": {"name": "r²SCAN+U (U = 2.5 eV on Fe) fit to collinear orders' energies, with a classical Monte Carlo", "program": "The DFT code and UppASD 6.0.2", "known_error": "On oxides and fluorides with a U it was mostly too low, and came within a quarter of the measured ordering temperature for 7 of 9 in our first test but only 1 of 11 in a second, where it gave 0.1 to 2 times the measured one, and it was far too high for a ferromagnetic iodide."}, "notes": ["The couplings are from the energies of collinear orders, with the relaxed crystal held. 25 runs were made, in cells of up to 22 atoms. The k-meshes have 36 to 75 points.", "The magnons are from linear spin-wave theory without anisotropy.", "The Curie–Weiss temperature is much rougher than an ordering temperature, and can have the wrong sign where couplings compete.", "A coupling's neighbours are the number of such pairs that an atom of its first site has, on average.", "With a U the couplings and magnons may still be too strong. Classical spins order too low, which can hide that in the temperature.", "The remaining notes are on the crystal's structure and ground state.", "r²SCAN+U can choose the wrong magnetic order, or give one to a crystal that really has none."], "caution": "The crystal's structure or ground state is in some doubt; see the notes after the results.", "values": {"neel_temperature_K": 173, "mean_field_temperature_K": 376, "curie_weiss_temperature_K": -194, "model_keeps_the_order": true, "magnon_bandwidth_meV": 221, "fastest_magnon_speed_km_per_s": 11, "slowest_magnon_speed_km_per_s": 4.0, "mean_spins_with_what_they_induce_μB": {"Ag": 1.0, "Fe": 5.0}, "chief_couplings": [{"pair": "Fe–Fe", "distance_Å": 3.16, "neighbours": 1, "spins": "opposed", "J_meV": -7.1}, {"pair": "Fe–Fe", "distance_Å": 3.35, "neighbours": 2, "spins": "opposed", "J_meV": -8.3}, {"pair": "Fe–Fe", "distance_Å": 5.13, "neighbours": 1, "spins": "opposed", "J_meV": 1.4}, {"pair": "Fe–Fe", "distance_Å": 5.2, "neighbours": 1, "spins": "parallel", "J_meV": -2.8}, {"pair": "Fe–Fe", "distance_Å": 5.37, "neighbours": 2, "spins": "opposed", "J_meV": -1.6}, {"pair": "Ag–Fe", "distance_Å": 3.58, "neighbours": 2, "spins": "parallel", "J_meV": 2.9}, {"pair": "Ag–Fe", "distance_Å": 3.84, "neighbours": 2, "spins": "opposed", "J_meV": -51.3}, {"pair": "Ag–Fe", "distance_Å": 4.09, "neighbours": 4, "spins": "opposed", "J_meV": -4.3}, {"pair": "Ag–Ag", "distance_Å": 5.18, "neighbours": 4, "spins": "parallel", "J_meV": -1.2}, {"pair": "Ag–Ag", "distance_Å": 5.37, "neighbours": 2, "spins": "opposed", "J_meV": 2.1}]}, "structure": {"cell": {"a": 8.207, "b": 6.309, "c": 5.372, "beta": 100.27}, "sites": [["Ag", "2a", 0, 0, 0], ["Fe", "4i", 0.3167, 0, 0.5523], ["F", "4i", 0.2007, 0, 0.828], ["F", "4i", 0.4412, 0, 0.2775], ["F", "8j", 0.1423, 0.192, 0.3433]], "relaxed_in": "r²SCAN+U (U = 2.5 eV on Fe)", "starting_structure": "a calculated one from the Alexandria database"}, "ground_state": {"method": "r²SCAN+U", "program": "dft", "energy_above_hull_meV_per_atom": 82, "magnetic_order": "antiferromagnetic"}, "notes_on_the_results": {"notes": ["They are fitted to E = −Σ J e·e over pairs of unit vectors, so a positive J favours parallel spins. There are 16 couplings, out to 6.3 Å, which take in those of longer bonds. Of the couplings, 6 are too small to tell from none, and taken as none. The fit misses the energies by 0.56 meV per spin, where those energies span 96 meV per spin. With only 7 of the couplings it misses by 1.3, so the others may be standing in for something else, and the results are rough. Divalent silver is like divalent copper, for which KCuF₃ came out over four times too warm, and it has hardly been tested here.", "All of one atom's couplings add up to: Ag +117, Fe +85.3 meV. In such a sum each counts as positive where it favours this order. In the model, parallel spins lie 95 meV per spin above this order, with the structure held.", "In the model this order is stable against every small turn, so no spiral, canting or other order lies lower.", "With the same couplings, quantum spins that all had one S would have mean-field and Curie–Weiss temperatures (S + 1)/S times as large as these classical ones. But the model's moments differ in size, and if the real spins do too, no such factor holds.", "The remaining notes are on the crystal's structure and ground state.", "The crystal has moments on Ag, which has no U, and in our tests on such compounds the gap in r²SCAN+U was typically a third of HSE06's."]}, "run_times": {"this_property": ["r²SCAN+U single point, 17 runs (spin-polarised): from 14 s (11 atoms, 75 k-points) to 31 s (22 atoms, 36 k-points) on 4 vCPUs (AMD EPYC), summing to 5.6 min.", "r²SCAN+U single point, 8 runs (22 atoms, 40 k-points, spin-polarised): 9 to 13 s each on 16 vCPUs (AMD EPYC), summing to 83 s.", "UppASD, classical Heisenberg Monte Carlo temperature scan with the model's ground state and spin waves (6 spins and 36 couplings per cell, supercells of some thousands of spins): 21 s on 16 vCPUs (AMD EPYC).", "Together these used 50 vCPU-minutes."]}}